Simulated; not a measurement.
{"formula": "Sr2Pt3ZnGe4", "space_group": "P-4m2", "property": "orbital make-up of the electronic states", "method": {"name": "r²SCAN, with Löwdin's projections of the states", "program": "our DFT code", "known_error": "In our tests on 61 crystals, our DFT code and VASP agreed within 0.05 eV on a centre and 1 point on a share nine times in ten, but another choice of orbitals often changes a share by 10 to 60% of itself, and typically moves a centre by 0.1 eV, or by 0.3 for an early metal's d and 0.7 for a metal's p."}, "notes": ["Our DFT code projects the states on free atoms' orbitals, made orthogonal by Löwdin's method, and our own script averages over energy, so counts and shares are approximate.", "A shell's centre is the mean energy of the middle 80% of its filled states, over all its element's atoms, and its marks are the means around their 10% and 90% points. Its count includes its share of the bonds, so a formally empty shell has one too.", "In our tests against measurement (in arXiv:1505.05245 and arXiv:2007.11150), r²SCAN put the d states of Zn and Cd 1.6 to 3.2 eV too high.", "Energies are from the Fermi level, and states are counted down to −12 eV, or −17 for Zn 3d, Ge 4s and Ge 4p. A shell may have gaps between its marks, so its centre is a mean and needn't be a level. Weight in a distant band can pull a mark far out, and the centre too.", "Densities of states are of both spins, and are converged to about 5%, except beside narrow peaks and in dips. Those at the Fermi level are averaged over about 0.1 eV, so beside a steep edge they take in its tail.", "The rest of the states lies in shells that aren't named, such as most elements' outer s, or in no orbital, as between the atoms. Most metals' empty p shells aren't projected on, so their neighbours' counts and shares take in part of that weight.", "The empty d shell of Sr is projected on for the shares, and not for the counts.", "The d shell of Sr is wide enough to take in part of the neighbours' states, so its weight at the Fermi level can be too high.", "These states are calculated without spin–orbit coupling, which would split Pt 5d."], "structure": {"cell": {"a": 4.39, "c": 10.24}, "sites": [["Sr", "2g", 0, 0.5, 0.2504], ["Pt", "1a", 0, 0, 0], ["Pt", "2g", 0, 0.5, 0.6205], ["Zn", "1b", 0.5, 0.5, 0], ["Ge", "1c", 0.5, 0.5, 0.5], ["Ge", "1d", 0, 0, 0.5], ["Ge", "2g", 0, 0.5, 0.8669]], "relaxed_in": "r²SCAN", "starting_structure": "a calculated one from the Alexandria database"}, "values": {"filled_shells": {"Pt 5d": {"electrons_per_atom": 9.1, "centre_eV": -3.72, "lower_mark_eV": -5.6, "upper_mark_eV": -1.8}, "Zn 3d": {"electrons_per_atom": 10.0, "centre_eV": -7.56, "lower_mark_eV": -7.8, "upper_mark_eV": -7.3}, "Ge 4s": {"electrons_per_atom": 1.6, "centre_eV": -8.87, "lower_mark_eV": -10.8, "upper_mark_eV": -2.6}, "Ge 4p": {"electrons_per_atom": 3.2, "centre_eV": -3.35, "lower_mark_eV": -6.4, "upper_mark_eV": -0.5}}, "states_at_the_fermi_level_per_eV_per_atom": 0.39, "mean_states_per_eV_per_atom_in_ranges_from_the_fermi_level": {"−1.5 to 0 eV": 0.48, "−0.3 to 0 eV": 0.4, "0 to 0.3 eV": 0.39, "0 to 1.5 eV": 0.32}, "shares_at_the_fermi_level_percent": {"Ge 4p": 45, "Pt 5d": 22, "Sr 4d": 19, "Ge 4s": 5, "the rest": 9}, "states_at_the_fermi_level_per_eV_per_atom_of_its_element": {"Sr 4d": 0.36, "Pt 5d": 0.28, "Zn 3d": 0.015, "Ge 4s": 0.047, "Ge 4p": 0.43}}, "ground_state": {"method": "r²SCAN", "program": "our DFT code", "energy_above_hull_meV_per_atom": 11, "magnetic_order": "none"}, "notes_on_the_results": {"notes": ["Within 1.5 eV of the Fermi level the density of states, per eV and atom and averaged over about 0.1 eV, is highest (0.58) at −0.55 eV. Within 1.5 eV of the Fermi level it is lowest (0.22) at +1.40 eV."]}, "run_times": {"this_property": ["Our DFT code, r²SCAN single point with density of states, 2 runs (10 atoms, 256 k-points, 1,575-point k-mesh for the density of states): 37 to 40 s each on 16 vCPUs (AMD EPYC).", "Of these, the runs added for the analysis of the shells (methods run: r²SCAN) used 11 vCPU-minutes.", "Of these, the runs added for the analysis of the Fermi level (methods run: r²SCAN) used 9.9 vCPU-minutes.", "A calculation may also rest on runs that weren't added for it."]}}